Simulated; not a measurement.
{"formula": "In15SnBi4", "space_group": "P4/mmm", "property": "Bader charges", "method": {"name": "r²SCAN+rVV10, with Bader's analysis of the density", "program": "our DFT code", "known_error": "In our tests on over 100 crystals, our DFT code's and VASP's mean charges of an element differed by 0.01 e in the median, and by about 0.3 e at most, in perchlorates, where our DFT code's match a calculation with all the electrons."}, "notes": ["Sites are numbered by element in the order of the structure's list, and are given only where an element's atoms differ by 0.05 e or more.", "A Bader charge is not an oxidation state: in a salt it's usually smaller, and in an alloy it also counts how the atoms share the space.", "Our own script averages the atoms' charges, and gives any maximum of the density on a bond between two like atoms of a non-metal or metalloid to those atoms.", "Electrons between the atoms, as in an electride, count as an atom's unless the density has a maximum there.", "The values leave out spin–orbit coupling."], "values": {"mean_charges_e": {"In": 0.09, "Sn": -0.17, "Bi": -0.29}, "charges_of_unlike_sites_e": {"In1": 0.02, "In2": 0.12, "In3": 0.05, "In4": 0.06, "In5": 0.1, "In6": 0.12}, "mean_basin_volumes_Å3": {"In": 25.9, "Sn": 28.4, "Bi": 31.9}}, "structure": {"cell": {"a": 5.031, "c": 21.545}, "sites": [["In", "1a", 0, 0, 0], ["In", "2e", 0, 0.5, 0.5], ["In", "2g", 0, 0, 0.1983], ["In", "2g", 0, 0, 0.3993], ["In", "4i", 0, 0.5, 0.0959], ["In", "4i", 0, 0.5, 0.2978], ["Sn", "1c", 0.5, 0.5, 0], ["Bi", "2h", 0.5, 0.5, 0.1952], ["Bi", "2h", 0.5, 0.5, 0.3984]], "relaxed_in": "r²SCAN+rVV10", "starting_structure": "a calculated one from the Alexandria database"}, "ground_state": {"method": "r²SCAN+rVV10", "program": "our DFT code", "energy_above_hull_meV_per_atom": 54, "magnetic_order": "none"}, "run_times": {"this_property": ["Our DFT code, r²SCAN+rVV10 single point with Bader charges (20 atoms, 392 k-points): 68 s on 16 vCPUs (Intel Xeon)."]}}